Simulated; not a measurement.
{"formula": "Rb3Sr2SbO6", "space_group": "C2/m", "property": "orbital make-up of the electronic states", "method": {"name": "r²SCAN, with Löwdin's projections of the states", "program": "our DFT code", "known_error": "In our tests on 61 crystals, our DFT code and VASP agreed within 0.05 eV on a centre and 1 point on a share nine times in ten, but another choice of orbitals often changes a share by 10 to 60% of itself, and typically moves a centre by 0.1 eV, or by 0.3 for an early metal's d and 0.7 for a metal's p."}, "notes": ["Our DFT code projects the states on free atoms' orbitals, made orthogonal by Löwdin's method, and our own script averages over energy, so counts and shares are approximate.", "A shell's centre is the mean energy of the middle 80% of its filled states, over all its element's atoms, and its marks are the means around their 10% and 90% points. Its count includes its share of the bonds, so a formally empty shell has one too.", "What a shell has below the lowest energy that is counted, as in the 2s bands of N, O and F, is left out, so its count can be short.", "Energies are from the valence-band top, and states are counted down to −12 eV, or −17 for Rb 4p and Sb 5s. A shell may have gaps between its marks, so its centre is a mean and needn't be a level. Weight in a distant band can pull a mark far out, and the centre too.", "The shares of the highest filled and the lowest empty state are means over any states that are degenerate with them. Those within 0.3 eV can differ, since a flatter band nearby can outweigh that state.", "The empty d shell of Sr is projected on for the shares, and not for the counts.", "The d shell of Sr is wide enough to take in part of the neighbours' states, so its weight in the filled states can be too high.", "These states are calculated without spin–orbit coupling, which would split Rb 4p and Sb 5p.", "The remaining notes are on the crystal's structure and ground state.", "The gap in r²SCAN is typically 20 to 30% too narrow, by our tests."], "caution": "Some of these results are doubtful; see the notes after them.", "structure": {"cell": {"a": 6.176, "b": 10.679, "c": 6.75, "beta": 107.72}, "sites": [["Rb", "2a", 0, 0, 0], ["Rb", "4g", 0, 0.3315, 0], ["Sr", "4h", 0, 0.1666, 0.5], ["Sb", "2d", 0, 0.5, 0.5], ["O", "4i", 0.2855, 0, 0.6803], ["O", "8j", 0.1972, 0.3624, 0.6777]], "relaxed_in": "r²SCAN", "starting_structure": "a calculated one from the Alexandria database"}, "values": {"filled_shells": {"Rb 4p": {"electrons_per_atom": 5.9, "centre_eV": -10.23, "lower_mark_eV": -10.9, "upper_mark_eV": -9.8}, "Sb 5s": {"electrons_per_atom": 0.8, "centre_eV": -6.71, "lower_mark_eV": -7.9, "upper_mark_eV": -6.7}, "Sb 5p": {"electrons_per_atom": 1.1, "centre_eV": -3.36, "lower_mark_eV": -3.5, "upper_mark_eV": -3.2}, "O 2p": {"electrons_per_atom": 5.3, "centre_eV": -1.14, "lower_mark_eV": -3.6, "upper_mark_eV": -0.2}}, "shares_within_0.3_eV_of_the_valence_band_top_percent": {"O 2p": 94, "Sr 4d": 2, "the rest": 4}, "shares_within_0.3_eV_of_the_conduction_band_bottom_percent": {"O 2p": 12, "Sr 4d": 11, "Sb 5s": 9, "the rest": 68}, "shares_of_the_highest_filled_state_percent": {"O 2p": 96, "the rest": 4}, "shares_of_the_lowest_empty_state_percent": {"Sr 4d": 10, "O 2p": 9, "Sb 5s": 9, "the rest": 72}}, "ground_state": {"method": "r²SCAN", "program": "our DFT code", "energy_above_hull_meV_per_atom": 0, "magnetic_order": "none"}, "notes_on_the_results": {"notes": ["The highest energy at which Rb 4p holds most of the states is −9.68 eV, and the next band begins 2.85 eV above that.", "The rest of the states lies in shells that aren't named, such as most elements' outer s, or in no orbital, as between the atoms. At the conduction-band bottom it is so large that the named shells are a poor description. Most metals' empty p shells aren't projected on, so their neighbours' counts and shares take in part of that weight."]}, "run_times": {"this_property": ["Our DFT code, r²SCAN single point with density of states, 2 runs (12 atoms, 100 k-points, 1,089-point k-mesh for the density of states): 31 to 40 s each on 16 vCPUs (Intel Xeon).", "Of these, the runs added for the analysis of the shells (methods run: r²SCAN) used 8.3 vCPU-minutes.", "Of these, the runs added for the analysis of the band edges (methods run: r²SCAN) used 11 vCPU-minutes.", "A calculation may also rest on runs that weren't added for it."]}}